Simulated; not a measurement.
{"formula": "CuZn2AlSe4", "space_group": "I-42m", "property": "point defect", "of": {"defect": "Co on Zn's site"}, "method": {"name": "DD-RSH-CAM supercell at one k-point, with the atoms held where r²SCAN left them after a search in PBEsol, and corrected for its size", "program": "VASP 6.6.1, with our DFT code for the band gap and the permittivities, and pydefect 0.10.1 for the correction", "known_error": "Only four levels of V to Ni in semiconductors were checked, which were 0.5 eV from measured ones on average and up to 1.2."}, "notes": ["Where Co has a partly filled d or f shell, its levels are less sure, since its structures and spins are r²SCAN's, and a hybrid too can misplace such a shell.", "Only the nearest neighbours are listed, so longer bonds may be left out.", "The remaining notes are on the crystal's structure and ground state.", "r²SCAN puts Cu's and Ag's filled d levels too high, so such a compound's gap is typically 0.6 to 1.1 eV too narrow, and can close."], "values": {"host_band_gap_eV": 2.99, "stable_charges": [0], "transition_levels": []}, "structure": {"cell": {"a": 5.633, "c": 11.182}, "sites": [["Cu", "2a", 0, 0, 0], ["Zn", "4d", 0, 0.5, 0.25], ["Al", "2b", 0, 0, 0.5], ["Se", "8i", 0.2485, 0.2485, 0.3781]], "relaxed_in": "r²SCAN", "starting_structure": "a calculated one, made by putting other elements into a structure from the Materials Project or the Crystallography Open Database and relaxing it with the learned potential PET-OMat"}, "ground_state": {"method": "r²SCAN", "program": "our DFT code", "energy_above_hull_meV_per_atom": 0, "magnetic_order": "none"}, "notes_on_the_results": {"notes": ["Charges from +3 to −3 were calculated, in a supercell of 48 atoms whose images lie 10.5 Å apart. There, at one mean-value k-point, away from Γ, VASP relaxed 36 defect structures with PBEsol, and then, with r²SCAN, the best at each charge that the defect held. A relaxation stops, often at its first step in the second functional, once it is predicted to gain under 4 meV more in the first or 8 meV in the second, and that gain is counted. One that runs out of steps may have up to 50 meV left. The size correction (after Kumagai and Oba) uses a static permittivity of 9.3.", "VASP then ran DD-RSH-CAM on four of the defect's structures and on the perfect cell, with the atoms held. Those are the states that were stable in r²SCAN or might become so, and the hybrid hasn't tested any other charge. The valence-band top is the perfect cell's highest level, moved by r²SCAN's step from its k-point to the true top, and the gap of 3.0 eV is DD-RSH-CAM's by our DFT code. DD-RSH-CAM's share of exact exchange falls from 100% at short range to 15% at long range, which is the inverse of the crystal's electronic permittivity, and is half way between at 0.4 Å. In our tests DD-RSH-CAM gives Cu₂O its measured gap, but makes those of CuCl, CuBr and CuI 0.5 to 0.8 eV too wide.", "The defect is neutral at every Fermi level, with no level found in the gap. No positive state was found to be stable in the gap. No negative state was found to be stable in the gap.", "Counting from the valence-band top, the study from r²SCAN's energies, in HSE06's gap of 2.2 eV, has (0/−1) at 1.95 eV. That puts (0/−1) 0.29 eV below HSE06's conduction-band bottom.", "At a charge of 0, with three unpaired electrons and 97% of the atoms' spin on one Co, it has 4 Se at 2.42 Å, where Zn had 4 Se at 2.45 Å.", "In DD-RSH-CAM some of the charge is in a band at a charge of +3, so that state is left out."]}, "run_times": {"this_property": ["Our DFT code, r²SCAN DFPT permittivity and Born charges with their ground state (8 atoms, 147 k-points, further k-points of its own for the field's response): 32 s on 16 vCPUs (AMD EPYC).", "Our DFT code, RPA@r²SCAN dielectric matrix at one q-point with its ground state (8 atoms, 4 k-points, 740 empty bands, 150 eV screening cutoff): 15 s on 16 vCPUs (AMD EPYC).", "Our DFT code, DD-RSH-CAM single point (8 atoms, 75 k-points): 38 s on 16 vCPUs (AMD EPYC).", "Our DFT code, r²SCAN single point (8 atoms, 75 k-points): 11 s on 4 vCPUs (AMD EPYC).", "Our DFT code, HSE06 single point (8 atoms, 75 k-points): 30 s on 16 vCPUs (AMD EPYC).", "Our DFT code, r²SCAN single point with band energies (8 atoms, 5×5×5 k-mesh, bands at 4 k-points): 12 s on 4 vCPUs (AMD EPYC).", "Our DFT code, r²SCAN DFPT Γ-point phonons, permittivity and Born charges with their ground state (8 atoms, 147 k-points, further k-points of its own for the field's response): 46 s on 16 vCPUs (AMD EPYC).", "pydefect, finite-size charge corrections, 43 runs: 1 to 13 s each on 4 vCPUs (AMD EPYC), summing to 2.4 min.", "Its runs, timed or not, include those on the perfect crystal, and the semilocal search for the defect's structures."]}}